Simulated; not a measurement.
{"formula": "SrMgSnSe4", "space_group": "Fdd2", "property": "Mössbauer parameters", "of": {"nucleus": "119Sn"}, "method": {"name": "r²SCAN+rVV10", "program": "dft", "known_error": "In our tests its isomer shifts missed 27 measured ones by 0.12 mm/s on average, and its splittings were typically a quarter off, and too large for tin(II)."}, "notes": ["The parameters are for atoms at rest. Velocities are for the γ ray of 23.87 keV. The splitting has the sign of eQVzz, for the excited level's tabulated quadrupole moment Q of −132 mb (Stone, IAEA, INDC(NDS)-0833, 2021). A site's number counts its element's sites in the structure's order.", "The isomer shift is against CaSnO₃ or SnO₂, from the density at the nucleus by a straight line that is fitted to the measured shifts of 27 sites. How well it ranks similar crystals hasn't been tested.", "Spin–orbit coupling is left out, which can move the gradients at and beside Sn. In our tests it moved some heavy elements' by next to nothing, and Bi's in Bi₂Se₃ by over half.", "The remaining notes are on the crystal's structure and ground state.", "The gap in r²SCAN+rVV10 is typically 20 to 30% too narrow, by our tests."], "values": {"sites": {"Sn1": {"isomer_shift_mm_per_s": 1.56, "quadrupole_splitting_mm_per_s": 0.47, "Vzz_1e21_V_per_m2": -5.34, "asymmetry": 0.62, "Vzz_axis": "towards a neighbouring Se"}, "Sn2": {"isomer_shift_mm_per_s": 1.56, "quadrupole_splitting_mm_per_s": 0.43, "Vzz_1e21_V_per_m2": -4.77, "asymmetry": 0.74, "Vzz_axis": "at 22° to its shortest bond (to Se)"}}, "mean_isomer_shift_mm_per_s": 1.56}, "structure": {"cell": {"a": 21.787, "b": 21.918, "c": 13.425}, "sites": [["Sr", "8a", 0, 0, 0], ["Sr", "8a", 0, 0, 0.496], ["Sr", "16b", 0.0018, 0.2473, 0.9976], ["Mg", "16b", 0.0732, 0.3745, 0.283], ["Mg", "16b", 0.1126, 0.3764, 0.7501], ["Sn", "16b", 0.0693, 0.1252, 0.2067], ["Sn", "16b", 0.1151, 0.1246, 0.7473], ["Se", "16b", 0.0319, 0.1232, 0.8767], ["Se", "16b", 0.0328, 0.3758, 0.6137], ["Se", "16b", 0.037, 0.3743, 0.1026], ["Se", "16b", 0.0389, 0.1268, 0.3875], ["Se", "16b", 0.1231, 0.2147, 0.6286], ["Se", "16b", 0.1236, 0.0365, 0.6249], ["Se", "16b", 0.124, 0.0348, 0.1288], ["Se", "16b", 0.1241, 0.2146, 0.1257]], "relaxed_in": "r²SCAN+rVV10", "starting_structure": "a measured one from the Crystallography Open Database"}, "ground_state": {"method": "r²SCAN+rVV10", "program": "dft", "energy_above_hull_meV_per_atom": 4, "magnetic_order": "none"}, "notes_on_the_results": {"notes": ["By Löwdin's projections, Sn1's valence shell holds 1.24 s and 2.08 p electrons, of which the p orbital along the axis of Vzz holds 0.72 electrons, and the two across it 0.68 each on average; Sn2's valence shell holds 1.24 s and 2.08 p electrons, of which the p orbital along the axis of Vzz holds 0.71 electrons, and the two across it 0.68 each on average. These counts move charge from anions to cations, so they compare only between sites with like neighbours, and to about 0.03 electron. In our tests an imbalance of under 0.2 electron followed the gradient poorly. In a few test crystals an s electron was worth about +3.6 mm/s of shift, and a p electron −0.4."]}, "run_times": {"this_property": ["r²SCAN+rVV10 single point with electric field gradients (56 atoms, 3×3×3 k-mesh): 85 s on 16 vCPUs (AMD EPYC).", "r²SCAN+rVV10 single point (56 atoms, 3×3×3 k-mesh): 2.6 min on 16 vCPUs (AMD EPYC).", "Together these used 64 vCPU-minutes."]}}